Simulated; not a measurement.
{"material": "amorphous Bi₄₈Ta₃₅Pb₁₇ oxide", "family": "optical oxide films and glasses", "design": {"base": "Bi", "second": "Pb", "second_percent": 17, "third": "Ta", "third_percent": 35, "fourth": null, "fourth_percent": 0}, "nominal_atomic_percent": {"Bi": 17.36, "O": 63.83, "Pb": 6.15, "Ta": 12.66}, "method": "One cell of this glass, which learned potentials quenched from the melt and DFT then relaxed. One cell's values scatter about the glass's. Springs kept the hot anions from pairing. So fast a quench leaves more disorder than a real glass has, and the composition may really crystallise or unmix. VASP then calculated the cells in r²SCAN+rVV10 at one k-point, without spin. A cell counts as relaxed if no force is over 0.15 eV/Å. A learned potential proposes how the ions follow a strain or a field, and directions in which it slides are pinned. That can leave one cell's modulus a fifth too high. The moduli are Voigt's averages, an upper bound. Neighbours are counted within 1.32 times the cation's usual distance to its three nearest anions, and their means are over the cations. The mean bond length averages each kind of bond's median. The formation energy is from the elements' crystals and molecules, whose runs had their own cutoff and k-meshes, with no correction. The electrons' responses are plain r²SCAN's. ε∞ and the Born charges are from our DFT code, by perturbation theory on a 3×3×3 mesh, and the ions' part of κ from its r²SCAN+rVV10 forces at one k-point. For the charges and the ions' part, our DFT code first relaxed each cell's atoms and volume again, in r²SCAN+rVV10. ε∞, the other values and any relaxed structure shown are of the cells as VASP had relaxed them. The spectrum is VASP's, of independent electrons on a 2×2×2 mesh, with the empty bands raised by HSE06's shift. Tauc's line is fitted where α is 30,000 to 200,000 per cm, and no gap is given where it ends well below the cells' lowest transitions. The index is at 633 nm, from our DFT code's ε∞, with that spectrum's dispersion.", "check_against_measurements": {"summary": "Against measurements on dense films and bulk glasses of oxides and oxynitrides, this method's mean error, and its root-mean-square error in a change, were: density 1% low and 5% (45 cases); Young's modulus 18% low and 21% (29 cases); index 1% high and 3% (34 cases); dielectric constant κ 3% low and 37% (76 cases); Tauc gap 13% low and 23% (31 cases, and 1 with no value). Over amorphous materials of all sorts, they were 1% high and 2% for 50 bond lengths, and 1% high and 13% for 53 coordination numbers. No formation energy or thermal conductivity was compared. Those cases had ε∞, the Born charges and the forces from VASP, so the index and κ with our DFT code's haven't been compared with measurements.", "properties": {"density": {"bar": "met", "least_change_taken_as_resolved": "12%"}, "Young's modulus": {"bar": "missed, with an error in a change of 21% (23% among films), against a bar of 11% and 64% for predicting no change", "least_change_taken_as_resolved": "26%"}, "refractive index": {"bar": "missed, with an error in a change of 4.1% among films, against a bar of 3.5% and 19% for predicting no change", "least_change_taken_as_resolved": "7%"}, "dielectric constant κ": {"bar": "missed, with an error in a change of 37% (45% among films), against a bar of 15% and 90% for predicting no change", "least_change_taken_as_resolved": "57%"}, "Tauc gap": {"bar": "missed, with an error in a change of 23%, against a bar of 9% and 39% for predicting no change", "least_change_taken_as_resolved": "26%"}, "mean bond length": {"bar": "missed, with an error in a change of 2.7% among films, against a bar of 2% and 22% for predicting no change", "least_change_taken_as_resolved": "4%"}, "mean coordination number": {"bar": "missed, with an error in a change of 13% (15% among films), against a bar of 10% and 69% for predicting no change", "least_change_taken_as_resolved": "17%"}}}, "atoms_in_the_cell": {"Bi": 17, "O": 64, "Pb": 6, "Ta": 13}, "density_g_per_cm3": 8.261, "youngs_modulus_gpa": 55.486, "mean_coordination": 5.444, "mean_bond_length_angstrom": 2.209, "formation_energy_ev_per_atom": -2.121, "static_dielectric_constant": 24.448, "refractive_index": 2.253, "tauc_gap_ev": 3.566, "bulk_modulus_gpa": 44.086, "shear_modulus_gpa": 21.502, "electronic_dielectric_constant": 4.781, "hse06_gap_between_levels_at_gamma_ev": 3.828, "failures": [], "structure_from_the_learned_potential": {"cubic_cell_side_angstrom": 11.961, "positions_angstrom": {"Bi": [[10.798, 5.445, 0.533], [0.4, 7.966, 2.751], [7.949, 6.487, 2.445], [7.96, 5.527, 8.22], [3.764, 1.367, 2.711], [4.066, 7.148, 4.596], [9.449, 0.205, 1.818], [4.046, 7.203, 8.34], [1.043, 8.471, 6.127], [7.0, 2.691, 2.321], [9.886, 10.433, 7.643], [10.654, 3.431, 3.59], [6.269, 10.914, 3.721], [11.897, 0.027, 4.631], [4.267, 1.53, 7.511], [1.05, 0.881, 8.292], [11.214, 7.145, 9.239]], "O": [[3.017, 9.559, 11.664], [2.183, 10.269, 5.828], [1.707, 11.178, 10.298], [9.042, 7.624, 0.624], [7.013, 3.769, 6.235], [10.015, 11.285, 3.849], [3.056, 11.604, 8.152], [5.332, 2.62, 3.807], [9.294, 9.368, 5.944], [6.304, 8.701, 11.676], [9.51, 7.366, 3.768], [11.347, 6.389, 7.194], [11.658, 9.108, 4.404], [9.067, 2.064, 9.531], [9.853, 4.555, 8.553], [3.473, 4.866, 4.462], [11.464, 11.374, 6.651], [4.729, 0.0, 6.019], [9.97, 4.202, 5.874], [10.857, 1.727, 2.171], [11.012, 1.831, 5.041], [6.374, 1.291, 10.125], [11.907, 1.612, 10.183], [4.955, 9.408, 5.027], [4.658, 9.683, 8.09], [2.333, 1.755, 6.485], [1.969, 2.531, 3.821], [4.509, 6.005, 0.112], [2.389, 5.86, 8.382], [11.575, 8.061, 11.547], [1.449, 9.515, 1.862], [11.52, 10.767, 0.071], [9.014, 7.036, 9.547], [4.269, 3.296, 6.21], [10.404, 9.3, 2.104], [6.442, 6.696, 9.767], [6.113, 3.504, 11.76], [7.834, 9.539, 3.392], [11.328, 2.538, 7.732], [0.331, 4.385, 9.091], [11.212, 9.047, 8.383], [4.309, 4.555, 9.749], [1.83, 7.536, 4.315], [3.192, 2.881, 1.356], [7.571, 0.563, 2.745], [0.281, 4.477, 1.687], [2.462, 2.516, 9.0], [10.529, 3.709, 11.342], [5.318, 1.152, 1.19], [7.29, 4.212, 9.692], [1.957, 4.535, 11.323], [8.897, 9.419, 10.89], [3.284, 7.906, 6.453], [2.712, 8.539, 9.262], [0.959, 4.315, 5.999], [8.289, 1.785, 0.327], [7.259, 6.04, 0.079], [5.38, 6.023, 5.921], [8.647, 2.769, 3.839], [4.721, 11.167, 10.578], [9.318, 4.948, 1.986], [6.579, 4.986, 3.548], [5.358, 10.34, 1.951], [2.128, 0.209, 1.039]], "Pb": [[8.779, 2.172, 5.989], [4.423, 8.437, 1.068], [6.464, 11.226, 0.058], [0.626, 2.307, 0.601], [2.661, 5.01, 1.522], [4.231, 1.856, 11.336]], "Ta": [[7.737, 7.666, 11.075], [1.504, 10.639, 0.284], [2.285, 4.357, 9.524], [2.473, 3.423, 5.323], [5.706, 5.213, 10.94], [3.993, 10.271, 6.409], [5.679, 4.31, 5.096], [3.345, 10.321, 9.68], [11.327, 4.497, 7.086], [10.317, 9.214, 0.192], [7.575, 2.482, 10.703], [10.747, 2.948, 9.606], [9.578, 9.227, 4.075]]}}, "structure_relaxed_by_dft": {"cubic_cell_side_angstrom": 11.799, "positions_angstrom": {"Bi": [[10.602, 5.382, 0.399], [0.324, 7.826, 2.765], [7.844, 6.458, 2.403], [7.813, 5.397, 7.909], [3.69, 1.289, 2.666], [4.0, 7.083, 4.499], [9.338, 0.242, 1.808], [4.065, 7.003, 8.168], [0.983, 8.295, 6.147], [6.903, 2.692, 2.233], [9.67, 10.329, 7.658], [10.589, 3.496, 3.494], [6.179, 10.799, 3.792], [11.782, 0.002, 4.587], [4.243, 1.498, 7.464], [1.007, 0.789, 8.125], [11.138, 7.075, 9.155]], "O": [[2.964, 9.328, 11.561], [2.086, 10.163, 5.809], [1.678, 10.956, 10.179], [9.016, 7.532, 0.573], [6.943, 3.778, 6.273], [9.83, 11.148, 3.883], [3.054, 11.365, 8.06], [5.31, 2.582, 3.832], [9.047, 9.262, 5.951], [6.259, 8.577, 11.604], [9.43, 7.248, 3.753], [11.165, 6.345, 7.089], [11.465, 9.008, 4.443], [8.891, 1.912, 9.255], [9.654, 4.427, 8.361], [3.501, 4.74, 4.348], [11.233, 11.306, 6.626], [4.699, 11.762, 5.942], [9.799, 4.184, 5.744], [10.797, 1.73, 2.129], [10.905, 1.841, 4.946], [6.225, 1.228, 9.885], [11.691, 1.505, 10.013], [4.881, 9.263, 4.946], [4.651, 9.469, 8.035], [2.308, 1.675, 6.347], [1.899, 2.456, 3.723], [4.517, 5.904, 0.203], [2.311, 5.731, 8.073], [11.56, 8.091, 11.46], [1.417, 9.424, 1.951], [11.357, 10.771, 0.158], [8.954, 6.966, 9.373], [4.199, 3.29, 6.212], [10.24, 9.235, 2.118], [6.357, 6.673, 9.617], [6.019, 3.42, 11.556], [7.678, 9.344, 3.335], [11.222, 2.481, 7.559], [0.261, 4.341, 8.964], [11.125, 8.994, 8.276], [4.232, 4.62, 9.575], [1.753, 7.331, 4.315], [3.16, 2.865, 1.33], [7.448, 0.593, 2.732], [0.234, 4.422, 1.597], [2.446, 2.492, 8.843], [10.233, 3.591, 11.141], [5.262, 1.158, 1.161], [7.143, 4.139, 9.469], [1.905, 4.582, 11.139], [8.806, 9.35, 10.69], [3.253, 7.886, 6.367], [2.684, 8.295, 9.184], [0.933, 4.302, 5.81], [8.162, 1.735, 0.276], [7.276, 5.921, 0.022], [5.265, 5.972, 5.905], [8.583, 2.766, 3.699], [4.667, 10.959, 10.529], [9.204, 4.892, 1.934], [6.507, 4.989, 3.542], [5.177, 10.303, 2.02], [2.215, 0.209, 1.037]], "Pb": [[8.74, 2.035, 5.798], [4.395, 8.32, 1.171], [6.417, 11.059, 0.151], [0.648, 2.279, 0.534], [2.631, 4.996, 1.512], [4.11, 1.766, 11.161]], "Ta": [[7.684, 7.592, 10.86], [1.491, 10.474, 0.335], [2.238, 4.328, 9.341], [2.435, 3.344, 5.228], [5.676, 5.159, 10.793], [3.899, 10.096, 6.38], [5.604, 4.244, 5.055], [3.325, 10.071, 9.602], [11.172, 4.447, 6.948], [10.201, 9.171, 0.207], [7.447, 2.405, 10.465], [10.542, 2.846, 9.414], [9.401, 9.123, 4.095]]}}, "run_times": ["r²SCAN response to a field in our DFT code, 8 runs (99 to 100 atoms): 44 to 67 s each on one H100.", "r²SCAN+rVV10 relaxation in our DFT code, 4 runs (99 to 100 atoms): 181 to 386 s each on 8 vCPUs (Intel Xeon).", "r²SCAN+rVV10 force constants in our DFT code, along moves proposed by the learned potential PET-MAD-S 1.6, 4 runs (99 to 100 atoms): 171 to 302 s each on 8 vCPUs (AMD EPYC, Intel Xeon)."]}